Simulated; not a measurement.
{"formula": "K3I2Br", "space_group": "P-3m1", "property": "electric field gradients and quadrupole couplings", "method": {"name": "r²SCAN+rVV10", "program": "dft", "known_error": "In our tests on 74 crystals, 83 quadrupole couplings of various elements lay typically 10% from the measured ones, and within 25% four times in five, though small ones can be far off."}, "notes": ["The gradients are for atoms at rest. Vzz is the tensor's principal value of largest size. A coupling is the size of eQVzz/h, for the isotope's tabulated quadrupole moment Q (Stone, IAEA, INDC(NDS)-0833, 2021). A site's number counts its element's sites in the structure's order.", "Spin–orbit coupling is left out, which can move the gradients at and beside I. In our tests it moved some heavy elements' by next to nothing, and Bi's in Bi₂Se₃ by over half.", "The remaining notes are on the crystal's structure and ground state.", "The gap of a halide in r²SCAN+rVV10 is typically 25 to 35% too narrow, by our tests.", "With spin–orbit coupling a gap in r²SCAN+rVV10 is usually too narrow, so it needn't be nearer the real one than the gap without."], "structure": {"cell": {"a": 4.842, "c": 11.87}, "sites": [["K", "1a", 0, 0, 0], ["K", "2d", "1/3", "2/3", 0.3495], ["I", "2d", "1/3", "2/3", 0.8252], ["Br", "1b", 0, 0, 0.5]], "relaxed_in": "r²SCAN+rVV10", "starting_structure": "a calculated one from the Materials Project"}, "values": {"sites": {"K1": {"Vzz_1e21_V_per_m2": -0.26, "asymmetry": 0.0, "isotope": "39K", "quadrupole_coupling_size_MHz": 0.374, "highest_NQR_line_MHz": 0.187}, "K2": {"Vzz_1e21_V_per_m2": 0.187, "asymmetry": 0.0, "isotope": "39K", "quadrupole_coupling_size_MHz": 0.273, "highest_NQR_line_MHz": 0.136}, "I": {"Vzz_1e21_V_per_m2": 2.12, "asymmetry": 0.0, "isotope": "127I", "quadrupole_coupling_size_MHz": 35.3, "highest_NQR_line_MHz": 10.6}, "Br": {"Vzz_1e21_V_per_m2": -2.29, "asymmetry": 0.0, "Vzz_axis": "along c", "isotope": "79Br", "quadrupole_coupling_size_MHz": 17.1, "highest_NQR_line_MHz": 8.54}}}, "ground_state": {"method": "r²SCAN+rVV10", "program": "dft", "energy_above_hull_meV_per_atom": 5, "magnetic_order": "none"}, "notes_on_the_results": {"notes": ["By Löwdin's projections, Br's p orbital along the axis of Vzz holds 1.94 electrons, and the two across it 1.93 each on average. These counts move charge from anions to cations, so they compare only between sites with like neighbours, and to about 0.03 electron. In our tests an imbalance of under 0.2 electron followed the gradient poorly."]}, "run_times": {"this_property": ["r²SCAN+rVV10 single point with electric field gradients (6 atoms, 243 k-points): 22 s on 4 vCPUs (Intel Xeon).", "r²SCAN+rVV10 single point (6 atoms, 243 k-points): 27 s on 4 vCPUs (Intel Xeon).", "Together these used 3.3 vCPU-minutes."]}}